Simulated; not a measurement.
{"formula": "TiTaMn4", "space_group": "F-43m", "property": "magnetic ground state among collinear orders", "method": {"name": "r²SCAN", "program": "dft", "known_error": "On metals of V to Ni other than oxides and halides in our tests, it told rightly whether a magnet has a net moment or is an antiferromagnet in 82 of 96, made strong magnets' net moments 14% too large on average, and gave moments to 13 of 22 that have no magnetic order. Its competing phases and elements may have used any of our builds. Put on one zero, their energies agreed within 0.13 meV per atom in nine of ten, but about one magnetic run in fifty ended in another state."}, "notes": ["The moments are spins alone, and a site's is that within a sphere whose radius is about 0.4 of its atom's shortest bond.", "The values with spin–orbit coupling rest on a further run, with no atom moved and the spins started along c. All the others leave it out.", "Plain r²SCAN's moments in the antiferromagnetic metals that we tested were about right where the measured ones are large, but 1 to 2 μB too high where those are about 2 μB or less. Plain r²SCAN also gives moments, small or large, to many metals that have no magnetic order."], "caution": "Some of these results are doubtful; see the notes after them.", "values": {"magnetic_order": "antiferromagnetic", "kind_of_order_is_decided_in_this_method": true, "net_moment_μB_per_formula_unit": 0.0, "site_moments_μB": {"Ti": [0.38, -0.38], "Mn": [2.23, -2.23]}, "with_spin_orbit": {"sizes_of_spin_moments_μB": {"Ti": 0.37, "Mn": 2.23}}, "without_it_on_the_same_k_points": {"sizes_of_spin_moments_μB": {"Ti": 0.37, "Mn": 2.23}}, "list_of_orders": [{"order": "the ground state's order (spins opposed in 1/3 of the Mn–Mn pairs at 2.42 Å and 2/3 of the Mn–Ti pairs at 2.83 Å)", "energy_meV_per_magnetic_atom": -14.5}, {"order": "Mn opposed to Ti (spins opposed in none of the Mn–Mn pairs at 2.42 Å and all of the Mn–Ti pairs at 2.83 Å) (0.9 μB on Ti)", "energy_meV_per_magnetic_atom": 0}, {"order": "spins opposed in 2/3 of the Mn–Mn pairs at 2.42 Å (no moment on Ti)", "energy_meV_per_magnetic_atom": 2.2}]}, "structure": {"cell": {"a": 6.881}, "sites": [["Ti", "4a", 0, 0, 0], ["Ta", "4c", 0.25, 0.25, 0.25], ["Mn", "16e", 0.6254, 0.6254, 0.6254]], "relaxed_in": "r²SCAN", "starting_structure": "a calculated one from the Alexandria database"}, "ground_state": {"method": "r²SCAN", "program": "dft", "energy_above_hull_meV_per_atom": 46}, "notes_on_the_results": {"notes": ["By their coarse meshes of k-points, the list's energies can be several meV off.", "Spins are opposed in 1/3 of the Mn–Mn pairs at 2.43 Å. The spins form (100) layers 1.7 Å apart, two up and two down.", "This is the lowest state found from 18 collinear starts. The list's distances and energies, per Mn, are from rougher runs with fewer k-points, on the structure relaxed from parallel spins. With the two compared states relaxed and with the full k-points, this state lies 28 meV per Mn below the state that parallel spins led to. Some spins of a parallel start turned over by themselves, so there is no relaxed parallel state to compare with. The list leaves out further states, from +6.9 up.", "In its magnetic order, a distortion strains the crystal by up to 1.0% and shifts atoms by up to 0.03 Å, which is averaged out in the structure that is given."]}}